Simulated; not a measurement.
{"formula": "Ba2CdReO6", "space_group": "Fm-3m", "property": "band gap and magnetic moments under pressure", "method": {"name": "r²SCAN, from cells of slightly less and more volume with the shape and atoms relaxed, at 0 K", "program": "dft", "known_error": "In our tests of r²SCAN on nine mostly stiff crystals without moments, the gap's dE/d ln V was on average 1.0 eV from the measured one and its dE/dP 7 meV per GPa, though a soft crystal's error per GPa can be many times that, and those tests say nothing of a magnet's slopes."}, "notes": ["The slopes leave out spin–orbit coupling, which can change them.", "The remaining notes are on the crystal's structure and ground state.", "The magnetic orders were compared without spin–orbit coupling, which is strong on Re, and can change which is lowest.", "r²SCAN can choose the wrong magnetic order, or give one to a crystal that really has none."], "caution": "Some of these results are doubtful; see the notes after them.", "structure": {"cell": {"a": 8.34}, "sites": [["Ba", "8c", 0.25, 0.25, 0.25], ["Cd", "4a", 0, 0, 0], ["Re", "4b", 0.5, 0.5, 0.5], ["O", "24e", 0.2703, 0, 0]], "relaxed_in": "r²SCAN", "starting_structure": "a calculated one from the Materials Project"}, "values": {"gap_slope_with_pressure_meV_per_GPa": -2.0, "gap_slope_with_log_volume_eV": 0.27, "least_direct_gap_slope_with_log_volume_eV": 0.03, "log_moment_slope_with_log_volume": 0.11, "hydrostatic_bulk_modulus_GPa": 134}, "ground_state": {"method": "r²SCAN", "program": "dft", "energy_above_hull_meV_per_atom": 0, "band_gap_eV": 0.18, "band_gap_with_spin_orbit_eV": 0.13, "magnetic_order": "ferromagnetic"}, "notes_on_the_results": {"notes": ["With 1% less and more volume (steps of 0.01 in ln V), and the shape and atoms relaxed, in the same magnetic order, the pressure changes by +1.38 and −1.31 GPa, which is a bulk modulus of 134 GPa.", "The r²SCAN gap changes by −2 meV when squeezed and by +4 meV when stretched, so dE/d ln V is 0.27 eV and dE/dP is −2.0 meV per GPa.", "The least direct gap changes by +1 meV when squeezed and by +1 meV when stretched, so its dE/d ln V is 0.03 eV and its dE/dP is −0.2 meV per GPa. The two sides differ, so that slope is rough.", "The integral of the spin density's size, which is 0.11 μB per atom, changes by −0.11% when squeezed and by +0.11% when stretched, so d ln m/d ln V is 0.11. The net moment doesn't change.", "Its elastic constants didn't settle whether the structure is mechanically stable, and these results are for it with its symmetry kept.", "A slope of under 1 eV in the volume is within the method's error, so even its sign is unsure.", "The remaining notes are on the crystal's structure and ground state.", "A distortion to a lower symmetry strains the crystal by up to 0.4% and shifts atoms by up to 0.02 Å, which is averaged out in the structure that is given.", "Without a U, the gap in r²SCAN of a compound with moments on an open d shell can be several times too narrow."]}, "run_times": {"this_property": ["r²SCAN relaxation in a fixed cell, 7 runs (10 atoms, 7×7×7 k-mesh, spin-polarised): from 7 s (1 step) to 18 s (4 steps) on 16 vCPUs (AMD EPYC), summing to 90 s.", "r²SCAN single point with band energies, 3 runs (10 atoms, 7×7×7 k-mesh, spin-polarised): from 19 s (bands at 107 k-points) to 32 s (bands at 108 k-points) on 16 vCPUs (AMD EPYC), summing to 83 s.", "Together these used 46 vCPU-minutes."]}}